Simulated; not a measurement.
{"formula": "K2Pa2Se5", "space_group": "Cmce", "property": "orbital make-up of the electronic states", "method": {"name": "r²SCAN+rVV10, with Löwdin's projections of the states", "program": "our DFT code", "known_error": "In our tests on 61 crystals, our DFT code and VASP agreed within 0.05 eV on a centre and 1 point on a share nine times in ten, but another choice of orbitals often changes a share by 10 to 60% of itself, and typically moves a centre by 0.1 eV, or by 0.3 for an early metal's d and 0.7 for a metal's p."}, "notes": ["Our DFT code projects the states on free atoms' orbitals, made orthogonal by Löwdin's method, and our own script averages over energy, so counts and shares are approximate.", "A shell's centre is the mean energy of the middle 80% of its filled states, over all its element's atoms, and its marks are the means around their 10% and 90% points. Its count includes its share of the bonds, so a formally empty shell has one too.", "Energies are from the valence-band top, and states are counted down to −12 eV, or −17 for K 3p, Pa 6d and Se 4p. A shell may have gaps between its marks, so its centre is a mean and needn't be a level. Weight in a distant band can pull a mark far out, and the centre too.", "In reality the 5f states of Pa are much changed by spin–orbit coupling and by correlation, which are left out, so their figures are only a rough guide.", "The shares of the highest filled and the lowest empty state are means over any states that are degenerate with them. Those within 0.3 eV can differ, since a flatter band nearby can outweigh that state.", "The rest of the states lies in shells that aren't named, such as most elements' outer s, or in no orbital, as between the atoms. Most metals' empty p shells aren't projected on, so their neighbours' counts and shares take in part of that weight.", "The d shell of Pa is wide enough to take in part of the neighbours' states, so its weight in the filled states can be too high.", "These states are calculated without spin–orbit coupling, which would split Se 4p.", "The remaining notes are on the crystal's structure and ground state.", "Few compounds of Pa have been made, so a missing competing phase is likelier than usual.", "A partly filled 5f shell has several states in r²SCAN, and a calculation can end in one that is up to 0.1 eV per atom above the lowest, with another gap and another ranking of the magnetic orders.", "r²SCAN puts the filled 5f levels of protactinium too high and the empty ones too low, so the real gap may be much wider than r²SCAN's.", "r²SCAN+rVV10 can choose the wrong magnetic order, or give one to a crystal that really has none."], "caution": "The crystal's structure or ground state is in some doubt; see the notes after the results.", "structure": {"cell": {"a": 15.871, "b": 7.908, "c": 7.912}, "sites": [["K", "8d", 0.2056, 0, 0], ["Pa", "8f", 0, 0.1565, 0.3434], ["Se", "4a", 0, 0, 0], ["Se", "16g", 0.1163, 0.1477, 0.6474]], "relaxed_in": "r²SCAN+rVV10", "starting_structure": "a calculated one from the Alexandria database"}, "values": {"filled_shells": {"K 3p": {"electrons_per_atom": 6.0, "centre_eV": -14.82, "lower_mark_eV": -14.9, "upper_mark_eV": -14.5}, "Pa 6d": {"electrons_per_atom": 2.5, "centre_eV": null, "lower_mark_eV": null, "upper_mark_eV": -2.1}, "Pa 5f": {"electrons_per_atom": 1.8, "centre_eV": -1.61, "lower_mark_eV": -3.7, "upper_mark_eV": -0.1}, "Se 4p": {"electrons_per_atom": 4.5, "centre_eV": -3.37, "lower_mark_eV": -5.0, "upper_mark_eV": -1.9}}, "shares_within_0.3_eV_of_the_valence_band_top_percent": {"Pa 5f": 91, "Pa 6d": 5, "Se 4p": 3, "the rest": 1}, "shares_within_0.3_eV_of_the_conduction_band_bottom_percent": {"Pa 5f": 83, "Pa 6d": 10, "Se 4p": 4, "the rest": 3}, "shares_of_the_highest_filled_state_percent": {"Pa 5f": 95, "Pa 6d": 2, "Se 4p": 2, "the rest": 1}, "shares_of_the_lowest_empty_state_percent": {"Pa 5f": 73, "Pa 6d": 15, "Se 4p": 7, "the rest": 5}, "other_spins_edge_below_the_valence_band_top_eV": 1.24, "other_spins_edge_above_the_conduction_band_bottom_eV": 0.18, "top_and_bottom_have_opposite_spins": false}, "ground_state": {"method": "r²SCAN+rVV10", "program": "our DFT code", "energy_above_hull_meV_per_atom": 1, "magnetic_order": "ferromagnetic", "kind_of_order_is_decided_in_this_method": false}, "notes_on_the_results": {"notes": ["Part of Pa 6d lies far down, among the s bands, which pull its lower mark down to −13.3 eV, and can pull its centre too, which comes out at −5.09 eV, so neither is given as a value.", "The highest energy at which K 3p holds most of the states is −14.73 eV, and the next band begins 0.25 eV above that.", "The remaining notes are on the crystal's structure and ground state.", "The ground state's moments on protactinium are the spins alone, without the orbital moments that spin–orbit coupling brings. The real moments on protactinium, and their order, may be quite different, or they may vanish.", "The magnetic order is undecided, since the lowest states are too close to rank with confidence."]}, "run_times": {"this_property": ["Our DFT code, r²SCAN+rVV10 single point with density of states (18 atoms, 4×4×4 k-mesh, 448-point k-mesh for the density of states, spin-polarised): 3.6 min on 16 vCPUs (Intel Xeon)."]}}